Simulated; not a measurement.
{"material": "amorphous SiO₂/largely crystalline HfO₂ with an oxide layer of 75% Dy and 25% Ge", "family": "dipole layers between amorphous silica and largely crystalline hafnia", "design": {"dopant": "Ge", "codopant": "Dy", "share": 75}, "added_cations_1e14_per_cm2": {"Dy": 5.44, "Ge": 1.81}, "method": "Learned potentials made this structure. NEP89 quenched the two films, and PET-MAD relaxed them, and then, with every mass set to 25 u, melted the middle of the stack at 5000 K, held it at 3200 K for 4.5 ps, cooled it to 1400 K in 9 ps and then to 100 K, and relaxed it. r²SCAN in our DFT code at 500 eV (PAW, Γ point, dipole correction) then relaxed it for up to 12 steps, towards 0.12 eV/Å. Atoms tagged 0 stayed where the potentials put them, and those tagged 2 moved as one body. The undoped stacks' and crystalline oxides' values were calculated beforehand in our DFT code, with the same PAW files. A threshold shift is the vacuum step of a blank, which is the same stack with a layer of HfO₂, less this stack's. The learned potential is poor for open 4f shells, so it melted Y in place of Dy, and only the DFT relaxation tells the two apart. There Dy is trivalent, with its 4f electrons held in the core, so their levels are left out of the gap.", "check_against_measurements": "This method missed its check: for six elements, differences between mean shifts were 0.32 V off, where 0.25 was allowed and predicting no change gives 0.44. That supports a large change's direction, and not its size. The other quantities are unchecked. Measured with Dy alone, in other stacks: about −0.25 V from a 1 nm cap, of which an unknown share reached the interface (Van Elshocht et al., Journal of Vacuum Science and Technology B 27, 209, 2009). No measured shift was compared for Ge.", "limits": "There is no silicon channel, gate metal or fixed charge, and the layer was put at the interface by hand. The potentials have no explicit long-range electrostatics. PET-MAD's energies favour large dipoles more than r²SCAN's do, so it probably exaggerates differences between layers. The slab's free faces can set its gap. The melt's height is fixed by an assumed volume for each oxide, which the added thickness mostly repeats.", "note": "This is one small glass. Its step scatters from glass to glass by 0.6 to 1.2 V, depending on the layer, so only the mean of many is a prediction. A state's shares are as our DFT code divides it among the atoms, and another division would give other shares.", "caution": "Some of these results are doubtful; see the notes after them.", "zero_of_the_shifts": "The blank only adds HfO₂ to HfO₂, which should shift nothing, yet its vacuum step lies 0.26 ± 0.05 V from that of the stack with no layer, for an unknown cause. So the zero of these shifts is unsure by about that much, and those from the blank were mostly more negative than the measured ones.", "threshold_shift_of_all_cells_V": {"mean": -0.312, "standard_error": 0.073, "cells": 125, "mean_from_the_stack_with_no_layer": -0.043}, "r2SCAN": {"vacuum_step_hafnia_less_silica_eV": 0.88, "slab_gap_eV": 3.175, "highest_filled_state_shares": {"O": 0.95, "Si": 0.0, "Hf": 0.03, "Dy": 0.02, "Ge": 0.0}, "lowest_empty_state_shares": {"O": 0.67, "Si": 0.33, "Hf": 0.0, "Dy": 0.0, "Ge": 0.0}, "threshold_shift_V": -1.764, "largest_force_left_eV_per_angstrom": 0.115, "dopants": {"Dy": {"effective_coordination_number": 5.16, "oxygen_bond_angstrom": 2.237, "share_of_its_oxygens_on_Si": 0.31, "share_of_its_oxygens_on_Hf": 0.79}, "Ge": {"effective_coordination_number": 4.37, "oxygen_bond_angstrom": 1.79, "share_of_its_oxygens_on_Si": 0.25, "share_of_its_oxygens_on_Hf": 0.88}}, "Si_O_Si_bridges": 43, "oxygens_on_one_Si": 10, "O_O_bonds": 0}, "structure_from_the_learned_potentials": {"cell_angstrom": [10.5, 10.5, 29.0], "elements": "O Si O O O O Si O O O Si O O Si O O Si Si Si O O Si O O O Si Si O Si O O O Si O O Si Si O O Si O Si O Si O O O O Si Si O O Si O O Si O O Si O O O O O O O Si O O O Si O O O Hf O O O O O Hf O O Hf O O Hf O O O Hf O O O Hf O O O Hf O Hf O O O O O O O O O O O Hf O O Hf Hf Hf O O Hf O O Hf Hf Hf Hf Hf Hf Hf O O O Hf Hf Hf O O O O O O Hf O O O Dy O Dy O O Dy Dy Dy O O O Ge Ge O O Dy O O O", "tags": "010010001011001101110100101100110100100110001000000100100001011101101111112212221112112212212112212111222112122222112122222121222111111121111212111111111111111111111", "positions_angstrom": [[7.891, 5.193, 6.3], [9.331, 1.821, 10.372], [6.822, 0.282, 8.03], [1.609, 0.13, 7.98], [1.778, 1.819, 10.249], [0.536, 1.276, 5.859], [8.693, 3.921, 6.964], [8.406, 7.182, 8.001], [3.885, 9.456, 11.873], [0.491, 7.145, 7.894], [8.946, 4.806, 10.044], [7.817, 1.717, 9.83], [2.058, 3.404, 5.35], [9.74, 7.282, 8.94], [10.014, 6.035, 9.968], [6.716, 8.454, 9.847], [4.563, 2.6, 8.239], [2.819, 8.494, 11.123], [2.378, 5.655, 12.604], [7.6, 5.661, 10.434], [5.439, 8.671, 7.733], [10.287, 9.386, 11.181], [3.94, 5.146, 5.212], [1.858, 6.798, 5.621], [2.552, 4.04, 11.742], [4.308, 0.776, 5.91], [6.508, 6.896, 10.49], [1.418, 9.299, 10.996], [6.03, 9.64, 8.884], [7.02, 7.79, 5.827], [6.16, 0.639, 12.212], [3.768, 1.635, 11.837], [7.302, 1.797, 8.296], [9.703, 8.662, 9.814], [4.41, 7.724, 5.466], [0.564, 7.515, 6.297], [7.765, 0.492, 16.335], [9.622, 7.086, 5.67], [4.414, 2.258, 5.161], [2.981, 2.706, 10.893], [9.766, 0.538, 11.344], [1.221, 1.483, 8.783], [6.127, 2.892, 8.336], [3.434, 6.524, 5.947], [3.574, 5.429, 13.651], [3.928, 3.719, 7.284], [5.436, 10.142, 5.553], [4.317, 1.161, 7.502], [8.194, 6.815, 6.421], [3.628, 3.622, 5.695], [8.135, 2.38, 7.012], [2.688, 6.964, 11.638], [0.884, 2.815, 6.279], [3.536, 6.479, 7.557], [10.127, 1.488, 8.999], [1.424, 10.497, 6.359], [8.848, 4.271, 8.525], [2.868, 0.084, 5.622], [5.616, 8.594, 6.116], [9.398, 3.427, 10.868], [0.703, 9.109, 6.04], [5.942, 6.948, 11.963], [9.043, 2.215, 14.164], [5.063, 0.01, 9.865], [10.112, 3.799, 6.191], [3.966, 2.989, 9.666], [4.25, 7.252, 8.729], [1.507, 2.741, 7.796], [5.348, 6.362, 9.415], [9.871, 8.798, 12.597], [4.797, 0.299, 11.515], [3.375, 8.265, 9.551], [6.544, 8.557, 19.568], [3.181, 5.876, 20.122], [10.106, 0.543, 22.309], [8.358, 9.927, 22.022], [10.031, 0.848, 20.158], [6.606, 9.605, 23.834], [8.357, 7.203, 21.83], [8.353, 1.953, 21.823], [6.025, 6.105, 13.798], [8.292, 3.387, 18.08], [6.614, 3.274, 20.125], [4.855, 8.457, 23.411], [10.113, 6.274, 20.103], [5.236, 3.123, 18.002], [1.354, 8.459, 23.415], [1.354, 4.68, 22.025], [5.031, 5.716, 18.162], [4.855, 9.928, 22.02], [8.354, 3.204, 23.409], [8.272, 5.924, 18.202], [8.356, 4.678, 22.023], [7.944, 0.645, 18.137], [8.32, 7.277, 19.68], [3.106, 1.912, 23.778], [3.11, 7.163, 23.787], [10.023, 4.777, 16.02], [6.605, 5.792, 22.314], [5.338, 7.538, 15.125], [10.397, 9.563, 17.439], [0.673, 3.011, 17.63], [4.853, 4.68, 22.023], [6.602, 7.164, 23.782], [6.604, 1.912, 23.776], [3.174, 8.348, 19.994], [7.907, 6.361, 14.122], [4.851, 7.204, 21.827], [1.343, 8.368, 18.13], [4.853, 1.953, 21.823], [10.102, 1.911, 23.782], [1.354, 9.928, 22.022], [3.105, 0.543, 22.308], [1.352, 7.206, 21.832], [2.983, 3.101, 19.452], [8.424, 2.116, 19.709], [8.356, 8.456, 23.413], [10.324, 2.791, 15.621], [3.104, 9.605, 23.835], [1.352, 1.956, 21.825], [4.854, 3.204, 23.408], [10.107, 9.603, 23.838], [10.102, 7.161, 23.791], [1.558, 7.06, 19.66], [10.104, 5.794, 22.316], [1.173, 1.992, 19.488], [1.353, 3.206, 23.411], [6.607, 0.541, 22.307], [3.104, 5.794, 22.315], [6.666, 4.56, 18.61], [6.663, 0.732, 20.234], [5.038, 0.56, 18.386], [4.548, 8.225, 17.822], [4.79, 1.66, 16.417], [4.811, 7.174, 19.604], [4.763, 2.116, 19.764], [6.604, 4.352, 23.836], [6.596, 6.038, 20.183], [9.148, 8.737, 18.696], [10.118, 3.398, 19.878], [3.085, 0.761, 20.183], [10.104, 4.352, 23.839], [10.042, 4.671, 18.21], [3.103, 4.352, 23.838], [9.492, 0.756, 16.309], [5.98, 4.136, 13.768], [9.916, 6.602, 14.615], [0.924, 5.767, 13.234], [3.33, 3.167, 14.026], [7.672, 10.407, 14.773], [1.316, 2.369, 14.523], [9.64, 10.445, 14.087], [6.82, 2.082, 13.784], [3.054, 9.822, 18.446], [3.442, 3.133, 16.188], [1.251, 0.505, 18.048], [4.773, 1.675, 14.469], [6.594, 10.136, 18.782], [5.17, 8.786, 16.273], [6.723, 9.598, 16.922], [1.338, 5.666, 18.183], [3.204, 4.501, 17.859], [10.234, 8.719, 15.611], [6.807, 1.811, 16.135], [4.065, 10.172, 16.175]]}, "structure_after_r2SCAN": {"cell_angstrom": [10.5, 10.5, 29.0], "elements": "O Si O O O O Si O O O Si O O Si O O Si Si Si O O Si O O O Si Si O Si O O O Si O O Si Si O O Si O Si O Si O O O O Si Si O O Si O O Si O O Si O O O O O O O Si O O O Si O O O Hf O O O O O Hf O O Hf O O Hf O O O Hf O O O Hf O O O Hf O Hf O O O O O O O O O O O Hf O O Hf Hf Hf O O Hf O O Hf Hf Hf Hf Hf Hf Hf O O O Hf Hf Hf O O O O O O Hf O O O Dy O Dy O O Dy Dy Dy O O O Ge Ge O O Dy O O O", "tags": "010010001011001101110100101100110100100110001000000100100001011101101111112212221112112212212112212111222112122222112122222121222111111121111212111111111111111111111", "positions_angstrom": [[7.891, 5.193, 6.3], [9.347, 1.81, 10.359], [6.822, 0.282, 8.03], [1.609, 0.13, 7.98], [1.792, 1.763, 10.245], [0.536, 1.276, 5.859], [8.693, 3.921, 6.964], [8.406, 7.182, 8.001], [3.872, 9.374, 11.881], [0.491, 7.145, 7.894], [8.969, 4.799, 10.046], [7.827, 1.724, 9.822], [2.058, 3.404, 5.35], [9.74, 7.282, 8.94], [10.028, 6.038, 9.962], [6.697, 8.438, 9.854], [4.563, 2.6, 8.239], [2.802, 8.396, 11.155], [2.415, 5.514, 12.625], [7.628, 5.651, 10.423], [5.439, 8.671, 7.733], [10.288, 9.365, 11.102], [3.94, 5.146, 5.212], [1.858, 6.798, 5.621], [2.553, 3.965, 11.711], [4.308, 0.776, 5.91], [6.509, 6.858, 10.476], [1.423, 9.227, 10.971], [6.03, 9.64, 8.884], [7.02, 7.79, 5.827], [6.198, 0.47, 12.125], [3.801, 1.554, 11.812], [7.302, 1.797, 8.296], [9.708, 8.703, 9.708], [4.41, 7.724, 5.466], [0.564, 7.515, 6.297], [7.76, 0.028, 16.294], [9.622, 7.086, 5.67], [4.414, 2.258, 5.161], [2.996, 2.638, 10.898], [9.806, 0.499, 11.251], [1.221, 1.483, 8.783], [6.127, 2.892, 8.336], [3.434, 6.524, 5.947], [3.667, 5.258, 13.592], [3.928, 3.719, 7.284], [5.436, 10.142, 5.553], [4.317, 1.161, 7.502], [8.194, 6.815, 6.421], [3.628, 3.622, 5.695], [8.135, 2.38, 7.012], [2.656, 6.878, 11.691], [0.884, 2.815, 6.279], [3.536, 6.479, 7.557], [10.126, 1.531, 8.961], [1.424, 10.497, 6.359], [8.848, 4.271, 8.525], [2.868, 0.084, 5.622], [5.616, 8.594, 6.116], [9.425, 3.417, 10.854], [0.703, 9.109, 6.04], [5.884, 6.791, 11.919], [9.104, 1.762, 14.139], [5.007, -0.034, 9.833], [10.112, 3.799, 6.191], [3.962, 2.95, 9.663], [4.274, 7.21, 8.738], [1.507, 2.741, 7.796], [5.412, 6.315, 9.334], [9.8, 8.662, 12.42], [4.79, 0.195, 11.502], [3.386, 8.166, 9.594], [6.522, 7.949, 19.455], [3.166, 5.276, 20.009], [10.106, -0.099, 22.212], [8.358, 9.285, 21.925], [10.041, 0.218, 20.026], [6.606, 8.963, 23.737], [8.357, 6.561, 21.733], [8.354, 1.311, 21.726], [6.016, 5.752, 13.678], [8.323, 2.816, 18.021], [6.624, 2.661, 20.034], [4.855, 7.815, 23.314], [10.095, 5.64, 19.99], [5.201, 2.537, 17.96], [1.355, 7.817, 23.318], [1.354, 4.038, 21.928], [5.03, 5.135, 18.059], [4.855, 9.286, 21.923], [8.355, 2.562, 23.312], [8.254, 5.353, 18.105], [8.356, 4.036, 21.926], [7.955, 0.073, 18.061], [8.29, 6.673, 19.603], [3.106, 1.27, 23.681], [3.11, 6.521, 23.69], [9.997, 4.3, 15.986], [6.605, 5.15, 22.217], [5.408, 7.121, 15.011], [10.332, 9.096, 17.46], [0.746, 2.526, 17.565], [4.853, 4.037, 21.926], [6.602, 6.522, 23.685], [6.604, 1.27, 23.68], [3.178, 7.751, 19.881], [7.921, 5.905, 13.976], [4.852, 6.562, 21.73], [1.258, 7.866, 18.111], [4.853, 1.311, 21.726], [10.102, 1.269, 23.684], [1.355, 9.286, 21.925], [3.105, -0.099, 22.211], [1.352, 6.564, 21.735], [2.988, 2.501, 19.439], [8.438, 1.525, 19.636], [8.357, 7.814, 23.316], [10.417, 2.368, 15.571], [3.104, 8.963, 23.738], [1.352, 1.314, 21.728], [4.854, 2.562, 23.312], [10.107, 8.961, 23.741], [10.103, 6.519, 23.694], [1.547, 6.496, 19.583], [10.105, 5.152, 22.22], [1.197, 1.412, 19.431], [1.354, 2.564, 23.314], [6.607, -0.101, 22.21], [3.104, 5.152, 22.218], [6.655, 3.956, 18.524], [6.663, 0.109, 20.141], [5.044, -0.035, 18.284], [4.539, 7.663, 17.698], [4.75, 1.151, 16.328], [4.806, 6.578, 19.498], [4.771, 1.492, 19.688], [6.604, 3.71, 23.739], [6.586, 5.421, 20.087], [9.089, 8.164, 18.652], [10.133, 2.794, 19.82], [3.088, 0.136, 20.08], [10.104, 3.71, 23.742], [10.038, 4.132, 18.211], [3.103, 3.71, 23.741], [9.489, 0.311, 16.281], [5.893, 3.755, 13.717], [9.884, 6.129, 14.708], [0.978, 5.589, 13.298], [3.485, 2.94, 14.0], [7.654, 9.989, 14.716], [1.415, 2.186, 14.42], [9.64, 10.0, 14.124], [6.868, 1.732, 13.806], [3.036, 9.239, 18.345], [3.493, 2.704, 16.117], [1.273, -0.008, 17.936], [4.793, 1.273, 14.388], [6.596, 9.539, 18.684], [5.164, 8.308, 16.197], [6.722, 9.079, 16.821], [1.327, 5.154, 18.086], [3.168, 3.937, 17.884], [10.164, 8.26, 15.614], [6.777, 1.334, 16.115], [4.038, 9.665, 16.051]]}, "notes_on_the_results": {"known_limit": "Where our DFT code holds a lanthanide's 4f shell in the core, it uses pslibrary's PAW files with an added f projector. That projector was set by agreement with VASP, so a repeat in VASP isn't wholly independent. "}, "run_times": ["melt and quench of 2 cells with the learned potential PET-MAD, 64 runs (165 atoms): 2,456 to 5,057 s each on 4 vCPUs (AMD EPYC, Intel Xeon).", "r²SCAN relaxation in our DFT code, 128 runs (165 atoms): 150 to 1,393 s each on 16 vCPUs (AMD EPYC, Intel Xeon).", "HSE06 single point in our DFT code, 3 runs (165 atoms): 461 to 1,679 s each on 16 vCPUs (AMD EPYC, Intel Xeon)."]}